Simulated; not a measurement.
{"formula": "CsPaWO6", "space_group": "Imma", "property": "effective masses", "method": {"name": "r²SCAN without spin–orbit coupling or phonons, as the bare bands' conductivity masses, averaged over each edge's carriers at 300 K", "program": "The DFT code and BoltzTraP2 26.3.1"}, "notes": ["A carrier's mass is the harmonic mean over directions.", "The distance to the next band is the least at one k-point, among the states within 0.1 eV of the edge.", "In reality an actinide's 5f bands are much changed by spin–orbit coupling and by correlation, which are left out, so the figures for any edge that is made of them are only a rough guide.", "Coordinates of k are in the reciprocal axes of the conventional cell.", "The remaining notes are on the crystal's structure and ground state.", "Few compounds of Pa have been made, so a missing competing phase is likelier than usual.", "Where empty 5f levels set the gap, that in r²SCAN can be far narrower than a hybrid functional's, and we haven't tested it against measurement.", "With spin–orbit coupling a gap in r²SCAN is usually too narrow, so it needn't be nearer the real one than the gap without."], "caution": "Some of these results are doubtful; see the notes after them.", "structure": {"cell": {"a": 7.453, "b": 7.91, "c": 10.874}, "sites": [["Cs", "4e", 0, 0.25, 0.6135], ["Pa", "4a", 0, 0, 0], ["W", "4c", 0.25, 0.25, 0.25], ["O", "4e", 0, 0.25, 0.2925], ["O", "4e", 0, 0.25, 0.9236], ["O", "16j", 0.2075, 0.0789, 0.1299]], "relaxed_in": "r²SCAN", "starting_structure": "a calculated one from the Alexandria database"}, "values": {"electron_mass_mₑ": 1.0, "electron_masses_by_direction_mₑ": {"along a": 0.61, "along c": 1.1, "along b": 2.2}, "electron_density_of_states_mass_mₑ": 1.7, "effective_density_of_conduction_states_at_300_K_per_cm3": 5.4e+19, "conduction_bottom_at": "zone-boundary point k = (0, 0, 1)", "distance_to_the_next_conduction_band_eV": 0.07, "hole_mass_mₑ": 3.9, "hole_masses_by_direction_mₑ": {"along b": 2.4, "along a": 5.2, "along c": 6.5}, "hole_density_of_states_mass_mₑ": 7.6, "effective_density_of_valence_states_at_300_K_per_cm3": 5.3e+20, "valence_top_at": "zone-boundary point k = (0, 0.5, 0.5)", "distance_to_the_next_valence_band_eV": 0.04}, "ground_state": {"method": "r²SCAN", "program": "dft", "energy_above_hull_meV_per_atom": 27, "magnetic_order": "none"}, "notes_on_the_results": {"on_the_method": {"known_error": "We have no test on bands as narrow as its holes', whose masses depend strongly on the functional, and whose real carriers often hop as small polarons."}}, "run_times": {"this_property": ["r²SCAN single point with band energies, 5 runs (18 atoms, 3×3×3 k-mesh): from 9 s (bands at 38 k-points) to 38 s (bands at 320 k-points) on 16 vCPUs (Intel Xeon), summing to 1.8 min.", "BoltzTraP2, band interpolation and Boltzmann transport (18 atoms, 6 bands, 492 irreducible k-points): 4 s on 4 vCPUs (AMD EPYC).", "Together these used 28 vCPU-minutes."]}}